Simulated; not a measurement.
{"formula": "Ba2RhZnN", "space_group": "P4/mmm", "property": "orbital make-up of the electronic states", "method": {"name": "r²SCAN+rVV10, with Löwdin's projections of the states", "program": "our DFT code", "known_error": "In our tests on 61 crystals, our DFT code and VASP agreed within 0.05 eV on a centre and 1 point on a share nine times in ten, but another choice of orbitals often changes a share by 10 to 60% of itself, and typically moves a centre by 0.1 eV, or by 0.3 for an early metal's d and 0.7 for a metal's p."}, "notes": ["Our DFT code projects the states on free atoms' orbitals, made orthogonal by Löwdin's method, and our own script averages over energy, so counts and shares are approximate.", "A shell's centre is the mean energy of the middle 80% of its filled states, over all its element's atoms, and its marks are the means around their 10% and 90% points. Its count includes its share of the bonds, so a formally empty shell has one too.", "What a shell has below the lowest energy that is counted, as in the 2s bands of N, O and F, is left out, so its count can be short.", "In our tests against measurement (in arXiv:1505.05245 and arXiv:2007.11150), r²SCAN put the d states of Zn and Cd 1.6 to 3.2 eV too high.", "Energies are from the Fermi level, and states are counted down to −12 eV, or −17 for Ba 5p and Zn 3d. A shell may have gaps between its marks, so its centre is a mean and needn't be a level. Weight in a distant band can pull a mark far out, and the centre too.", "Densities of states are of both spins, and are converged to about 5%, except beside narrow peaks and in dips. Those at the Fermi level are averaged over about 0.1 eV, so beside a steep edge they take in its tail.", "The rest of the states lies in shells that aren't named, such as most elements' outer s, or in no orbital, as between the atoms. Most metals' empty p shells aren't projected on, so their neighbours' counts and shares take in part of that weight.", "The empty d shell of Ba is projected on for the shares, and not for the counts.", "The d shell of Ba is wide enough to take in part of the neighbours' states, so its weight at the Fermi level can be too high.", "These states are calculated without spin–orbit coupling, which would split Ba 5p."], "values": {"filled_shells": {"Ba 5p": {"electrons_per_atom": 6.0, "centre_eV": -13.68, "lower_mark_eV": -14.2, "upper_mark_eV": -13.1}, "Rh 4d": {"electrons_per_atom": 8.1, "centre_eV": -2.68, "lower_mark_eV": -5.3, "upper_mark_eV": -1.5}, "Zn 3d": {"electrons_per_atom": 10.0, "centre_eV": -7.57, "lower_mark_eV": -7.6, "upper_mark_eV": -7.5}, "N 2p": {"electrons_per_atom": 4.2, "centre_eV": -4.05, "lower_mark_eV": -6.4, "upper_mark_eV": -1.4}}, "states_at_the_fermi_level_per_eV_per_atom": 0.44, "mean_states_per_eV_per_atom_in_ranges_from_the_fermi_level": {"−1.5 to 0 eV": 0.38, "−0.3 to 0 eV": 0.45, "0 to 0.3 eV": 0.57, "0 to 1.5 eV": 0.71}, "shares_at_the_fermi_level_percent": {"Ba 5d": 47, "Rh 4d": 16, "N 2p": 7, "the rest": 30}, "states_at_the_fermi_level_per_eV_per_atom_of_its_element": {"Ba 5d": 0.52, "Rh 4d": 0.35, "Zn 3d": 0.004, "N 2p": 0.15}}, "structure": {"cell": {"a": 5.725, "c": 3.789}, "sites": [["Ba", "2e", 0, 0.5, 0.5], ["Rh", "1a", 0, 0, 0], ["Zn", "1c", 0.5, 0.5, 0], ["N", "1b", 0, 0, 0.5]], "relaxed_in": "r²SCAN+rVV10", "starting_structure": "a calculated one from the Alexandria database"}, "ground_state": {"method": "r²SCAN+rVV10", "program": "our DFT code", "energy_above_hull_meV_per_atom": 103, "magnetic_order": "none"}, "notes_on_the_results": {"notes": ["Within 1.5 eV of the Fermi level the density of states, per eV and atom and averaged over about 0.1 eV, is highest (1.10) at +1.40 eV. Within 1.5 eV of the Fermi level it is lowest (0.24) at −1.25 eV."]}, "run_times": {"this_property": ["Our DFT code, r²SCAN+rVV10 single point with density of states, 2 runs (5 atoms, 324 k-points, 2,448-point k-mesh for the density of states): 34 to 39 s each on 4 vCPUs (AMD EPYC).", "Of these, the runs added for the analysis of the shells (methods run: r²SCAN+rVV10) used 2.3 vCPU-minutes.", "Of these, the runs added for the analysis of the Fermi level (methods run: r²SCAN+rVV10) used 2.6 vCPU-minutes.", "A calculation may also rest on runs that weren't added for it."]}}